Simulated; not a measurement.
{"material": "amorphous Zr₀.₈Ti₀.₂O₁.₄₅N₀.₃₆ on 4H-SiC", "family": "amorphous insulators on GaN and silicon carbide", "design": {"channel": "4H-SiC", "host": "Zr", "guest": "Ti", "share": 0.2, "nitrogen": 0.2}, "what": "one periodic stack of amorphous Zr₀.₈Ti₀.₂O₁.₄₅N₀.₃₆ and 4H-SiC(0001), with two interfaces", "formula": "Ti7Zr28C120H24N16O58Si120", "method": "Quenched from the melt with the learned potential PET-MAD, and partly relaxed in r²SCAN with the channel's inner planes held. The barriers use this stack's line-up, HSE06 edges for the channel, and dielectric-dependent PBE0 edges for the vibrating glass. The channel is two mirrored halves, whose backs are capped with hydrogen and face each other across a gap.", "check_against_measurements": {"summary": "Barriers for holes were compared with 18 photoemission values from three groups, mostly of simple oxides on GaN. A change of insulator within one group's values was 0.63 eV off, against 1.03 eV for predicting no change, but among the metal oxides alone it was hardly better than predicting no change. Barriers for electrons failed the same check (1.6 eV off, no better than no change), and oxynitrides, the interface's own dipole and the other properties are unchecked.", "properties": {"barrier for holes": {"bar": "missed, with an error in a change of 0.63 eV, where 0.5 was allowed and predicting no change gives 1.03", "least_change_taken_as_resolved": "0.65 eV"}}, "failed": {"barrier for electrons": "an error in a change of 1.63 eV, against a bar of 0.50 and 1.60 for predicting no change"}}, "known_limit": "Against 12 measured cases on GaN and SiC, ten of this method's conduction edges were within about 0.8 eV, as often high as low. MgO's was about 3 eV too low, and that of an oxide of Al and Ti 1.5 eV too high. So a change in the barrier for electrons between insulators was no better than predicting none.", "caveats": ["By our own rule, a cell is partly crystallised if its cations' strongest Bragg peak is over half a perfect crystal's. Glassy ones have 0.15 to 0.4 of it, and some lie between.", "The hybrid's gaps of these glasses can miss those of real films by about 2 eV either way. Silica's is 9.9 eV against a measured 8.9 (Afanas'ev and Stesmans, 2000), and MgO's barriers on GaN are 2.3 eV for holes and 0.1 for electrons, against a measured 1.2 and 2.8 (Supardan and colleagues, 2019)."], "quench_ps": 13.8, "partly_crystallised": false, "strongest_bragg_peak_of_the_cations": 0.245, "barriers_ev": {"electrons": -0.436, "holes": 1.417}, "r2scan_gap_at_one_k_point_ev": 1.71, "largest_force_left_ev_angstrom": 0.08, "structure_from_learned_potential": {"lattice_angstrom": [[9.228, 5.328, 0.0], [-9.228, 5.328, 0.0], [0.0, 0.0, 44.003]], "sites_fractional": [["Si", 0.9993, 0.5027, 0.6251], ["Si", 0.1671, 0.8373, 0.6246], ["Si", 0.9976, 0.0024, 0.6229], ["Si", 0.1648, 0.3346, 0.6236], ["Si", 0.3359, 0.6678, 0.6235], ["Si", 0.3321, 0.1701, 0.6226], ["Si", 0.501, 0.5009, 0.6213], ["Si", 0.6651, 0.8358, 0.6225], ["Si", 0.4975, 0.0017, 0.6232], ["Si", 0.6651, 0.3354, 0.6227], ["Si", 0.8295, 0.6687, 0.6256], ["Si", 0.8326, 0.1677, 0.6234], ["C", 0.1675, 0.6689, 0.6104], ["C", 0.3319, 0.0021, 0.6091], ["C", 0.1653, 0.1691, 0.609], ["C", 0.3321, 0.5002, 0.6088], ["C", 0.4978, 0.8357, 0.6086], ["C", 0.4988, 0.3337, 0.6077], ["C", 0.6668, 0.6689, 0.6085], ["C", 0.8321, 0.0024, 0.6081], ["C", 0.6653, 0.1674, 0.6095], ["C", 0.8337, 0.5034, 0.6098], ["C", 0.9988, 0.8339, 0.6099], ["C", 0.9993, 0.3365, 0.6096], ["Si", 0.1665, 0.667, 0.5665], ["Si", 0.3328, 1.0, 0.5659], ["Si", 0.1663, 0.1672, 0.5658], ["Si", 0.3328, 0.5, 0.5657], ["Si", 0.4994, 0.8338, 0.5657], ["Si", 0.4998, 0.3333, 0.5653], ["Si", 0.6674, 0.6672, 0.5657], ["Si", 0.8332, 0.0005, 0.5656], ["Si", 0.6664, 0.1665, 0.566], ["Si", 0.8337, 0.5011, 0.5664], ["Si", 0.9994, 0.8329, 0.5664], ["Si", 0.9999, 0.3341, 0.5662], ["C", 0.1667, 0.5, 0.5514], ["C", 0.3333, 0.8333, 0.5514], ["C", 0.1667, 1.0, 0.5514], ["C", 0.3333, 0.3333, 0.5514], ["C", 0.5, 0.6667, 0.5514], ["C", 0.5, 0.1667, 0.5514], ["C", 0.6667, 0.5, 0.5514], ["C", 0.8333, 0.8333, 0.5514], ["C", 0.6667, 1.0, 0.5514], ["C", 0.8333, 0.3333, 0.5514], ["C", 0.0, 0.6667, 0.5514], ["C", 0.0, 0.1667, 0.5514], ["Si", 0.1667, 0.5, 0.5083], ["Si", 0.3333, 0.8333, 0.5083], ["Si", 0.1667, 1.0, 0.5083], ["Si", 0.3333, 0.3333, 0.5083], ["Si", 0.5, 0.6667, 0.5083], ["Si", 0.5, 0.1667, 0.5083], ["Si", 0.6667, 0.5, 0.5083], ["Si", 0.8333, 0.8333, 0.5083], ["Si", 0.6667, 1.0, 0.5083], ["Si", 0.8333, 0.3333, 0.5083], ["Si", 0.0, 0.6667, 0.5083], ["Si", 0.0, 0.1667, 0.5083], ["C", 0.1667, 0.6667, 0.494], ["C", 0.3333, 0.0, 0.494], ["C", 0.1667, 0.1667, 0.494], ["C", 0.3333, 0.5, 0.494], ["C", 0.5, 0.8333, 0.494], ["C", 0.5, 0.3333, 0.494], ["C", 0.6667, 0.6667, 0.494], ["C", 0.8333, 0.0, 0.494], ["C", 0.6667, 0.1667, 0.494], ["C", 0.8333, 0.5, 0.494], ["C", 0.0, 0.8333, 0.494], ["C", 0.0, 0.3333, 0.494], ["Si", 0.1667, 0.6667, 0.4511], ["Si", 0.3333, 0.0, 0.4511], ["Si", 0.1667, 0.1667, 0.4511], ["Si", 0.3333, 0.5, 0.4511], ["Si", 0.5, 0.8333, 0.4511], ["Si", 0.5, 0.3333, 0.4511], ["Si", 0.6667, 0.6667, 0.4511], ["Si", 0.8333, 0.0, 0.4511], ["Si", 0.6667, 0.1667, 0.4511], ["Si", 0.8333, 0.5, 0.4511], ["Si", 0.0, 0.8333, 0.4511], ["Si", 0.0, 0.3333, 0.4511], ["C", 1.0, 0.5, 0.4369], ["C", 0.1667, 0.8333, 0.4369], ["C", 0.0, 0.0, 0.4369], ["C", 0.1667, 0.3333, 0.4369], ["C", 0.3333, 0.6667, 0.4369], ["C", 0.3333, 0.1667, 0.4369], ["C", 0.5, 0.5, 0.4369], ["C", 0.6667, 0.8333, 0.4369], ["C", 0.5, 1.0, 0.4369], ["C", 0.6667, 0.3333, 0.4369], ["C", 0.8333, 0.6667, 0.4369], ["C", 0.8333, 0.1667, 0.4369], ["Si", 1.0, 0.5, 0.3939], ["Si", 0.1667, 0.8333, 0.3939], ["Si", 0.0, 0.0, 0.3939], ["Si", 0.1667, 0.3333, 0.3939], ["Si", 0.3333, 0.6667, 0.3939], ["Si", 0.3333, 0.1667, 0.3939], ["Si", 0.5, 0.5, 0.3939], ["Si", 0.6667, 0.8333, 0.3939], ["Si", 0.5, 1.0, 0.3939], ["Si", 0.6667, 0.3333, 0.3939], ["Si", 0.8333, 0.6667, 0.3939], ["Si", 0.8333, 0.1667, 0.3939], ["C", 0.1667, 0.6667, 0.3796], ["C", 0.3333, 0.0, 0.3796], ["C", 0.1667, 0.1667, 0.3796], ["C", 0.3333, 0.5, 0.3796], ["C", 0.5, 0.8333, 0.3796], ["C", 0.5, 0.3333, 0.3796], ["C", 0.6667, 0.6667, 0.3796], ["C", 0.8333, 0.0, 0.3796], ["C", 0.6667, 0.1667, 0.3796], ["C", 0.8333, 0.5, 0.3796], ["C", 0.0, 0.8333, 0.3796], ["C", 0.0, 0.3333, 0.3796], ["H", 0.1667, 0.6667, 0.3553], ["H", 0.3333, 0.0, 0.3553], ["H", 0.1667, 0.1667, 0.3553], ["H", 0.3333, 0.5, 0.3553], ["H", 0.5, 0.8333, 0.3553], ["H", 0.5, 0.3333, 0.3553], ["H", 0.6667, 0.6667, 0.3553], ["H", 0.8333, 0.0, 0.3553], ["H", 0.6667, 0.1667, 0.3553], ["H", 0.8333, 0.5, 0.3553], ["H", 0.0, 0.8333, 0.3553], ["H", 0.0, 0.3333, 0.3553], ["Si", 0.0015, 0.5086, 0.9973], ["Si", 0.1688, 0.838, 0.0002], ["Si", 0.0035, 0.0071, 0.9968], ["Si", 0.1687, 0.3416, 0.0008], ["Si", 0.3347, 0.6718, 0.9998], ["Si", 0.3321, 0.1688, 0.9997], ["Si", 0.4973, 0.5024, 0.9997], ["Si", 0.6679, 0.8344, 0.0021], ["Si", 0.5018, 0.0069, 0.0019], ["Si", 0.6691, 0.338, 0.9995], ["Si", 0.8323, 0.6694, 0.9994], ["Si", 0.8356, 0.1719, 0.9978], ["C", 0.1673, 0.6698, 0.0136], ["C", 0.3335, 0.0038, 0.0148], ["C", 0.1664, 0.171, 0.0137], ["C", 0.3351, 0.5064, 0.0149], ["C", 0.5012, 0.8373, 0.0147], ["C", 0.501, 0.336, 0.0137], ["C", 0.6662, 0.6672, 0.0147], ["C", 0.8361, 0.0046, 0.0127], ["C", 0.6706, 0.1727, 0.0139], ["C", 0.8351, 0.5043, 0.0134], ["C", 0.0001, 0.8381, 0.0127], ["C", 0.9993, 0.3396, 0.0129], ["Si", 0.1664, 0.6665, 0.0569], ["Si", 0.3331, 0.0007, 0.0574], ["Si", 0.1662, 0.1669, 0.0568], ["Si", 0.3338, 0.5012, 0.0574], ["Si", 0.4998, 0.8335, 0.0575], ["Si", 0.5002, 0.3338, 0.0569], ["Si", 0.6665, 0.6663, 0.0574], ["Si", 0.8346, 0.0014, 0.0566], ["Si", 0.6679, 0.1681, 0.057], ["Si", 0.8339, 0.5007, 0.0568], ["Si", 0.9999, 0.8346, 0.0565], ["Si", 0.9994, 0.3347, 0.0565], ["C", 0.1667, 0.5, 0.0714], ["C", 0.3333, 0.8333, 0.0714], ["C", 0.1667, 1.0, 0.0714], ["C", 0.3333, 0.3333, 0.0714], ["C", 0.5, 0.6667, 0.0714], ["C", 0.5, 0.1667, 0.0714], ["C", 0.6667, 0.5, 0.0714], ["C", 0.8333, 0.8333, 0.0714], ["C", 0.6667, 1.0, 0.0714], ["C", 0.8333, 0.3333, 0.0714], ["C", 0.0, 0.6667, 0.0714], ["C", 0.0, 0.1667, 0.0714], ["Si", 0.1667, 0.5, 0.1144], ["Si", 0.3333, 0.8333, 0.1144], ["Si", 0.1667, 1.0, 0.1144], ["Si", 0.3333, 0.3333, 0.1144], ["Si", 0.5, 0.6667, 0.1144], ["Si", 0.5, 0.1667, 0.1144], ["Si", 0.6667, 0.5, 0.1144], ["Si", 0.8333, 0.8333, 0.1144], ["Si", 0.6667, 1.0, 0.1144], ["Si", 0.8333, 0.3333, 0.1144], ["Si", 0.0, 0.6667, 0.1144], ["Si", 0.0, 0.1667, 0.1144], ["C", 0.1667, 0.6667, 0.1288], ["C", 0.3333, 0.0, 0.1288], ["C", 0.1667, 0.1667, 0.1288], ["C", 0.3333, 0.5, 0.1288], ["C", 0.5, 0.8333, 0.1288], ["C", 0.5, 0.3333, 0.1288], ["C", 0.6667, 0.6667, 0.1288], ["C", 0.8333, 0.0, 0.1288], ["C", 0.6667, 0.1667, 0.1288], ["C", 0.8333, 0.5, 0.1288], ["C", 0.0, 0.8333, 0.1288], ["C", 0.0, 0.3333, 0.1288], ["Si", 0.1667, 0.6667, 0.1717], ["Si", 0.3333, 0.0, 0.1717], ["Si", 0.1667, 0.1667, 0.1717], ["Si", 0.3333, 0.5, 0.1717], ["Si", 0.5, 0.8333, 0.1717], ["Si", 0.5, 0.3333, 0.1717], ["Si", 0.6667, 0.6667, 0.1717], ["Si", 0.8333, 0.0, 0.1717], ["Si", 0.6667, 0.1667, 0.1717], ["Si", 0.8333, 0.5, 0.1717], ["Si", 0.0, 0.8333, 0.1717], ["Si", 0.0, 0.3333, 0.1717], ["C", 1.0, 0.5, 0.1858], ["C", 0.1667, 0.8333, 0.1858], ["C", 0.0, 0.0, 0.1858], ["C", 0.1667, 0.3333, 0.1858], ["C", 0.3333, 0.6667, 0.1858], ["C", 0.3333, 0.1667, 0.1858], ["C", 0.5, 0.5, 0.1858], ["C", 0.6667, 0.8333, 0.1858], ["C", 0.5, 1.0, 0.1858], ["C", 0.6667, 0.3333, 0.1858], ["C", 0.8333, 0.6667, 0.1858], ["C", 0.8333, 0.1667, 0.1858], ["Si", 1.0, 0.5, 0.2289], ["Si", 0.1667, 0.8333, 0.2289], ["Si", 0.0, 0.0, 0.2289], ["Si", 0.1667, 0.3333, 0.2289], ["Si", 0.3333, 0.6667, 0.2289], ["Si", 0.3333, 0.1667, 0.2289], ["Si", 0.5, 0.5, 0.2289], ["Si", 0.6667, 0.8333, 0.2289], ["Si", 0.5, 1.0, 0.2289], ["Si", 0.6667, 0.3333, 0.2289], ["Si", 0.8333, 0.6667, 0.2289], ["Si", 0.8333, 0.1667, 0.2289], ["C", 0.1667, 0.6667, 0.2432], ["C", 0.3333, 0.0, 0.2432], ["C", 0.1667, 0.1667, 0.2432], ["C", 0.3333, 0.5, 0.2432], ["C", 0.5, 0.8333, 0.2432], ["C", 0.5, 0.3333, 0.2432], ["C", 0.6667, 0.6667, 0.2432], ["C", 0.8333, 0.0, 0.2432], ["C", 0.6667, 0.1667, 0.2432], ["C", 0.8333, 0.5, 0.2432], ["C", 0.0, 0.8333, 0.2432], ["C", 0.0, 0.3333, 0.2432], ["H", 0.1667, 0.6667, 0.2675], ["H", 0.3333, 0.0, 0.2675], ["H", 0.1667, 0.1667, 0.2675], ["H", 0.3333, 0.5, 0.2675], ["H", 0.5, 0.8333, 0.2675], ["H", 0.5, 0.3333, 0.2675], ["H", 0.6667, 0.6667, 0.2675], ["H", 0.8333, 0.0, 0.2675], ["H", 0.6667, 0.1667, 0.2675], ["H", 0.8333, 0.5, 0.2675], ["H", 0.0, 0.8333, 0.2675], ["H", 0.0, 0.3333, 0.2675], ["O", 0.451, 0.1697, 0.8424], ["Zr", 0.8042, 0.739, 0.8071], ["Zr", 0.829, 0.461, 0.9257], ["Zr", 0.2939, 0.4699, 0.9287], ["Zr", 0.8311, 0.8725, 0.6887], ["Ti", 0.1136, 0.4684, 0.8142], ["O", 0.0159, 0.0212, 0.9591], ["Ti", 0.5809, 0.8382, 0.7592], ["O", 0.1737, 0.8384, 0.9632], ["O", 0.9599, 0.0068, 0.8786], ["O", 0.9593, 0.6615, 0.9076], ["Zr", 0.0072, 0.6783, 0.6889], ["Zr", 0.5233, 0.8698, 0.939], ["O", 0.7694, 0.7634, 0.8938], ["N", 0.1689, 0.9377, 0.9001], ["O", 0.8419, 0.1751, 0.6606], ["O", 0.2462, 0.7939, 0.8543], ["N", 0.5333, 0.9465, 0.8558], ["N", 0.6788, 0.8694, 0.7225], ["O", 0.1769, 0.3632, 0.9644], ["Zr", 0.6464, 0.1591, 0.744], ["N", 0.4876, 0.498, 0.9602], ["O", 0.6025, 0.7025, 0.7865], ["O", 0.1606, 0.4071, 0.7182], ["O", 0.2477, 0.041, 0.7322], ["N", 0.1341, 0.7078, 0.7311], ["O", 0.4864, 0.9975, 0.6617], ["O", 0.5493, 0.7052, 0.8493], ["O", 0.7508, 0.3994, 0.8771], ["O", 0.3347, 0.1698, 0.66], ["Ti", 0.9489, 0.6311, 0.7569], ["N", 0.4696, 0.973, 0.7242], ["O", 0.9598, 0.8224, 0.7173], ["Ti", 0.4857, 0.3299, 0.9419], ["O", 0.8163, 0.6628, 0.9621], ["N", 0.8222, 0.6696, 0.666], ["Ti", 0.8753, 0.3473, 0.8572], ["O", 0.5976, 0.4904, 0.8355], ["N", 0.3744, 0.3347, 0.9081], ["O", 0.3418, 0.6826, 0.9618], ["O", 0.8408, 0.1749, 0.9605], ["O", 0.5023, 0.1799, 0.9027], ["O", 0.7321, 0.3, 0.8248], ["Zr", 0.3998, 0.0902, 0.693], ["Zr", 0.5168, 0.8435, 0.6905], ["Zr", 0.6693, 0.6704, 0.9334], ["O", 0.8385, 0.1473, 0.8657], ["N", 0.0631, 0.5831, 0.7848], ["Zr", 0.2162, 0.5705, 0.7488], ["O", 0.26, 0.4789, 0.7853], ["O", 0.1685, 0.8395, 0.6626], ["O", 0.7001, 0.9709, 0.9117], ["O", 0.1073, 0.2506, 0.9125], ["O", 0.3895, 0.6623, 0.7185], ["O", 0.7601, 0.5332, 0.7829], ["Zr", 0.0488, 0.9925, 0.7463], ["O", 0.0977, 0.0966, 0.7886], ["O", 0.5013, 0.4945, 0.6586], ["Zr", 0.1597, 0.7365, 0.9254], ["O", 0.8336, 0.5367, 0.7204], ["O", 0.6605, 0.8201, 0.9643], ["Zr", 0.8966, 0.1645, 0.9168], ["N", 0.6617, 0.8398, 0.6608], ["Zr", 0.5411, 0.356, 0.8756], ["Zr", 0.5986, 0.0848, 0.8161], ["Zr", 0.2957, 0.8886, 0.7542], ["Ti", 0.624, 0.3748, 0.8021], ["Zr", 0.1004, 0.7413, 0.8207], ["O", 0.9887, 0.0049, 0.6598], ["O", 0.376, 0.7646, 0.7716], ["Zr", 0.7114, 0.9054, 0.8669], ["O", 0.5598, 0.2542, 0.7137], ["N", 0.981, 0.2873, 0.8207], ["Zr", 0.3807, 0.0078, 0.8766], ["O", 0.6722, 0.3447, 0.9614], ["O", 0.1654, 0.3404, 0.6617], ["O", 0.6516, 0.4854, 0.9147], ["O", 0.2184, 0.1945, 0.8414], ["O", 0.2623, 0.9389, 0.7993], ["N", 0.6604, 0.018, 0.7783], ["O", 0.002, 0.5133, 0.663], ["Zr", 0.9737, 0.252, 0.6961], ["O", 0.4335, 0.3638, 0.7935], ["O", 0.5083, 0.0089, 0.965], ["Zr", 0.6497, 0.468, 0.6919], ["Zr", 0.1797, 0.1114, 0.9262], ["O", 0.9987, 0.529, 0.9593], ["Zr", 0.4451, 0.5467, 0.8135], ["Zr", 0.0071, 0.1229, 0.8345], ["O", 0.281, 0.5341, 0.8416], ["Zr", 0.3466, 0.4909, 0.6893], ["O", 0.6556, 0.3387, 0.6595], ["O", 0.022, 0.5294, 0.8452], ["O", 0.9134, 0.3509, 0.9048], ["O", 0.3742, 0.8577, 0.9087], ["O", 0.8178, 0.9274, 0.8246], ["O", 0.4883, 0.6773, 0.9115], ["Ti", 0.968, 0.8294, 0.8827], ["O", 0.2111, 0.5821, 0.9049], ["O", 0.3529, 0.6648, 0.6612], ["N", 0.9744, 0.7997, 0.7781], ["N", 0.9447, 0.7628, 0.8426], ["Zr", 0.3719, 0.7076, 0.8707], ["N", 0.3306, 0.1693, 0.9609], ["O", 0.4853, 0.4649, 0.7144], ["Zr", 0.302, 0.1538, 0.8052], ["N", 0.5352, 0.1894, 0.7821], ["O", 0.9758, 0.084, 0.7171], ["O", 0.8449, 0.2657, 0.7262]]}, "structure_after_r2scan": {"lattice_angstrom": [[9.228, 5.328, 0.0], [-9.228, 5.328, 0.0], [0.0, 0.0, 44.003]], "sites_fractional": [["Si", 0.9993, 0.4999, 0.6241], ["Si", 0.1665, 0.8339, 0.6244], ["Si", 0.997, 1.0, 0.6231], ["Si", 0.1645, 0.3313, 0.623], ["Si", 0.3355, 0.6643, 0.6232], ["Si", 0.3327, 0.1668, 0.6228], ["Si", 0.5015, 0.4986, 0.6213], ["Si", 0.6658, 0.8335, 0.6223], ["Si", 0.4973, 0.9981, 0.6232], ["Si", 0.6651, 0.3322, 0.6224], ["Si", 0.8293, 0.6647, 0.6255], ["Si", 0.833, 0.166, 0.6231], ["C", 0.1679, 0.6668, 0.6101], ["C", 0.3318, 0.9993, 0.6092], ["C", 0.1655, 0.1658, 0.6092], ["C", 0.3323, 0.4974, 0.6087], ["C", 0.498, 0.8329, 0.6086], ["C", 0.4988, 0.3313, 0.6078], ["C", 0.6668, 0.6664, 0.6085], ["C", 0.8325, 0.0005, 0.608], ["C", 0.6651, 0.1647, 0.6094], ["C", 0.8332, 0.5002, 0.6095], ["C", 0.9985, 0.8319, 0.6101], ["C", 0.9996, 0.3341, 0.6092], ["Si", 0.1669, 0.6668, 0.5663], ["Si", 0.3328, 0.9995, 0.5659], ["Si", 0.1664, 0.1664, 0.5659], ["Si", 0.3329, 0.4994, 0.5656], ["Si", 0.4995, 0.8333, 0.5657], ["Si", 0.4996, 0.3327, 0.5653], ["Si", 0.6674, 0.6667, 0.5657], ["Si", 0.8331, 0.0001, 0.5656], ["Si", 0.6663, 0.1659, 0.5659], ["Si", 0.8335, 0.5005, 0.5662], ["Si", 0.9993, 0.8325, 0.5664], ["Si", 0.9999, 0.3336, 0.566], ["C", 0.1667, 0.5, 0.5514], ["C", 0.3333, 0.8333, 0.5514], ["C", 0.1667, 1.0, 0.5514], ["C", 0.3333, 0.3333, 0.5514], ["C", 0.5, 0.6667, 0.5514], ["C", 0.5, 0.1667, 0.5514], ["C", 0.6667, 0.5, 0.5514], ["C", 0.8333, 0.8333, 0.5514], ["C", 0.6667, 1.0, 0.5514], ["C", 0.8333, 0.3333, 0.5514], ["C", 0.0, 0.6667, 0.5514], ["C", 0.0, 0.1667, 0.5514], ["Si", 0.1667, 0.5, 0.5083], ["Si", 0.3333, 0.8333, 0.5083], ["Si", 0.1667, 1.0, 0.5083], ["Si", 0.3333, 0.3333, 0.5083], ["Si", 0.5, 0.6667, 0.5083], ["Si", 0.5, 0.1667, 0.5083], ["Si", 0.6667, 0.5, 0.5083], ["Si", 0.8333, 0.8333, 0.5083], ["Si", 0.6667, 1.0, 0.5083], ["Si", 0.8333, 0.3333, 0.5083], ["Si", 0.0, 0.6667, 0.5083], ["Si", 0.0, 0.1667, 0.5083], ["C", 0.1667, 0.6667, 0.494], ["C", 0.3333, 0.0, 0.494], ["C", 0.1667, 0.1667, 0.494], ["C", 0.3333, 0.5, 0.494], ["C", 0.5, 0.8333, 0.494], ["C", 0.5, 0.3333, 0.494], ["C", 0.6667, 0.6667, 0.494], ["C", 0.8333, 0.0, 0.494], ["C", 0.6667, 0.1667, 0.494], ["C", 0.8333, 0.5, 0.494], ["C", 0.0, 0.8333, 0.494], ["C", 0.0, 0.3333, 0.494], ["Si", 0.1667, 0.6667, 0.4511], ["Si", 0.3333, 0.0, 0.4511], ["Si", 0.1667, 0.1667, 0.4511], ["Si", 0.3333, 0.5, 0.4511], ["Si", 0.5, 0.8333, 0.4511], ["Si", 0.5, 0.3333, 0.4511], ["Si", 0.6667, 0.6667, 0.4511], ["Si", 0.8333, 0.0, 0.4511], ["Si", 0.6667, 0.1667, 0.4511], ["Si", 0.8333, 0.5, 0.4511], ["Si", 0.0, 0.8333, 0.4511], ["Si", 0.0, 0.3333, 0.4511], ["C", 1.0, 0.5, 0.4369], ["C", 0.1667, 0.8333, 0.4369], ["C", 0.0, 0.0, 0.4369], ["C", 0.1667, 0.3333, 0.4369], ["C", 0.3333, 0.6667, 0.4369], ["C", 0.3333, 0.1667, 0.4369], ["C", 0.5, 0.5, 0.4369], ["C", 0.6667, 0.8333, 0.4369], ["C", 0.5, 1.0, 0.4369], ["C", 0.6667, 0.3333, 0.4369], ["C", 0.8333, 0.6667, 0.4369], ["C", 0.8333, 0.1667, 0.4369], ["Si", 1.0, 0.5, 0.3939], ["Si", 0.1667, 0.8333, 0.3939], ["Si", 0.0, 0.0, 0.3939], ["Si", 0.1667, 0.3333, 0.3939], ["Si", 0.3333, 0.6667, 0.3939], ["Si", 0.3333, 0.1667, 0.3939], ["Si", 0.5, 0.5, 0.3939], ["Si", 0.6667, 0.8333, 0.3939], ["Si", 0.5, 1.0, 0.3939], ["Si", 0.6667, 0.3333, 0.3939], ["Si", 0.8333, 0.6667, 0.3939], ["Si", 0.8333, 0.1667, 0.3939], ["C", 0.1667, 0.6667, 0.3796], ["C", 0.3333, 0.0, 0.3796], ["C", 0.1667, 0.1667, 0.3796], ["C", 0.3333, 0.5, 0.3796], ["C", 0.5, 0.8333, 0.3796], ["C", 0.5, 0.3333, 0.3796], ["C", 0.6667, 0.6667, 0.3796], ["C", 0.8333, 0.0, 0.3796], ["C", 0.6667, 0.1667, 0.3796], ["C", 0.8333, 0.5, 0.3796], ["C", 0.0, 0.8333, 0.3796], ["C", 0.0, 0.3333, 0.3796], ["H", 0.1667, 0.6667, 0.3553], ["H", 0.3333, 0.0, 0.3553], ["H", 0.1667, 0.1667, 0.3553], ["H", 0.3333, 0.5, 0.3553], ["H", 0.5, 0.8333, 0.3553], ["H", 0.5, 0.3333, 0.3553], ["H", 0.6667, 0.6667, 0.3553], ["H", 0.8333, 0.0, 0.3553], ["H", 0.6667, 0.1667, 0.3553], ["H", 0.8333, 0.5, 0.3553], ["H", 0.0, 0.8333, 0.3553], ["H", 0.0, 0.3333, 0.3553], ["Si", 0.0009, 0.5036, 0.9979], ["Si", 0.1679, 0.8342, 0.0001], ["Si", 0.0025, 0.0036, 0.9967], ["Si", 0.1673, 0.3376, 0.0005], ["Si", 0.3329, 0.6683, 0.9997], ["Si", 0.3313, 0.164, 1.0], ["Si", 0.4965, 0.4975, 0.9996], ["Si", 0.6668, 0.8295, 0.0019], ["Si", 0.5015, 0.0026, 0.0014], ["Si", 0.6693, 0.3337, 0.9999], ["Si", 0.8326, 0.6664, 0.9996], ["Si", 0.8344, 0.1673, 0.9982], ["C", 0.1663, 0.6666, 0.0137], ["C", 0.3333, 0.9996, 0.0147], ["C", 0.1658, 0.168, 0.0135], ["C", 0.3342, 0.5029, 0.0144], ["C", 0.5005, 0.8335, 0.0145], ["C", 0.5007, 0.3322, 0.0137], ["C", 0.6656, 0.6633, 0.0147], ["C", 0.8348, 0.0003, 0.0126], ["C", 0.6695, 0.1684, 0.014], ["C", 0.8349, 0.5011, 0.0135], ["C", 0.0002, 0.8357, 0.0126], ["C", 0.9987, 0.3354, 0.0131], ["Si", 0.1663, 0.666, 0.0569], ["Si", 0.3331, 0.9999, 0.0573], ["Si", 0.166, 0.1663, 0.0567], ["Si", 0.3338, 0.5008, 0.0572], ["Si", 0.4996, 0.8329, 0.0574], ["Si", 0.5001, 0.3331, 0.0569], ["Si", 0.6662, 0.6654, 0.0574], ["Si", 0.8343, 0.0005, 0.0565], ["Si", 0.6676, 0.1672, 0.0571], ["Si", 0.8338, 0.5001, 0.0568], ["Si", 0.9999, 0.8342, 0.0564], ["Si", 0.9993, 0.3339, 0.0566], ["C", 0.1667, 0.5, 0.0714], ["C", 0.3333, 0.8333, 0.0714], ["C", 0.1667, 1.0, 0.0714], ["C", 0.3333, 0.3333, 0.0714], ["C", 0.5, 0.6667, 0.0714], ["C", 0.5, 0.1667, 0.0714], ["C", 0.6667, 0.5, 0.0714], ["C", 0.8333, 0.8333, 0.0714], ["C", 0.6667, 1.0, 0.0714], ["C", 0.8333, 0.3333, 0.0714], ["C", 0.0, 0.6667, 0.0714], ["C", 0.0, 0.1667, 0.0714], ["Si", 0.1667, 0.5, 0.1144], ["Si", 0.3333, 0.8333, 0.1144], ["Si", 0.1667, 1.0, 0.1144], ["Si", 0.3333, 0.3333, 0.1144], ["Si", 0.5, 0.6667, 0.1144], ["Si", 0.5, 0.1667, 0.1144], ["Si", 0.6667, 0.5, 0.1144], ["Si", 0.8333, 0.8333, 0.1144], ["Si", 0.6667, 1.0, 0.1144], ["Si", 0.8333, 0.3333, 0.1144], ["Si", 0.0, 0.6667, 0.1144], ["Si", 0.0, 0.1667, 0.1144], ["C", 0.1667, 0.6667, 0.1288], ["C", 0.3333, 0.0, 0.1288], ["C", 0.1667, 0.1667, 0.1288], ["C", 0.3333, 0.5, 0.1288], ["C", 0.5, 0.8333, 0.1288], ["C", 0.5, 0.3333, 0.1288], ["C", 0.6667, 0.6667, 0.1288], ["C", 0.8333, 0.0, 0.1288], ["C", 0.6667, 0.1667, 0.1288], ["C", 0.8333, 0.5, 0.1288], ["C", 0.0, 0.8333, 0.1288], ["C", 0.0, 0.3333, 0.1288], ["Si", 0.1667, 0.6667, 0.1717], ["Si", 0.3333, 0.0, 0.1717], ["Si", 0.1667, 0.1667, 0.1717], ["Si", 0.3333, 0.5, 0.1717], ["Si", 0.5, 0.8333, 0.1717], ["Si", 0.5, 0.3333, 0.1717], ["Si", 0.6667, 0.6667, 0.1717], ["Si", 0.8333, 0.0, 0.1717], ["Si", 0.6667, 0.1667, 0.1717], ["Si", 0.8333, 0.5, 0.1717], ["Si", 0.0, 0.8333, 0.1717], ["Si", 0.0, 0.3333, 0.1717], ["C", 1.0, 0.5, 0.1858], ["C", 0.1667, 0.8333, 0.1858], ["C", 0.0, 0.0, 0.1858], ["C", 0.1667, 0.3333, 0.1858], ["C", 0.3333, 0.6667, 0.1858], ["C", 0.3333, 0.1667, 0.1858], ["C", 0.5, 0.5, 0.1858], ["C", 0.6667, 0.8333, 0.1858], ["C", 0.5, 1.0, 0.1858], ["C", 0.6667, 0.3333, 0.1858], ["C", 0.8333, 0.6667, 0.1858], ["C", 0.8333, 0.1667, 0.1858], ["Si", 1.0, 0.5, 0.2289], ["Si", 0.1667, 0.8333, 0.2289], ["Si", 0.0, 0.0, 0.2289], ["Si", 0.1667, 0.3333, 0.2289], ["Si", 0.3333, 0.6667, 0.2289], ["Si", 0.3333, 0.1667, 0.2289], ["Si", 0.5, 0.5, 0.2289], ["Si", 0.6667, 0.8333, 0.2289], ["Si", 0.5, 1.0, 0.2289], ["Si", 0.6667, 0.3333, 0.2289], ["Si", 0.8333, 0.6667, 0.2289], ["Si", 0.8333, 0.1667, 0.2289], ["C", 0.1667, 0.6667, 0.2432], ["C", 0.3333, 0.0, 0.2432], ["C", 0.1667, 0.1667, 0.2432], ["C", 0.3333, 0.5, 0.2432], ["C", 0.5, 0.8333, 0.2432], ["C", 0.5, 0.3333, 0.2432], ["C", 0.6667, 0.6667, 0.2432], ["C", 0.8333, 0.0, 0.2432], ["C", 0.6667, 0.1667, 0.2432], ["C", 0.8333, 0.5, 0.2432], ["C", 0.0, 0.8333, 0.2432], ["C", 0.0, 0.3333, 0.2432], ["H", 0.1667, 0.6667, 0.2675], ["H", 0.3333, 0.0, 0.2675], ["H", 0.1667, 0.1667, 0.2675], ["H", 0.3333, 0.5, 0.2675], ["H", 0.5, 0.8333, 0.2675], ["H", 0.5, 0.3333, 0.2675], ["H", 0.6667, 0.6667, 0.2675], ["H", 0.8333, 0.0, 0.2675], ["H", 0.6667, 0.1667, 0.2675], ["H", 0.8333, 0.5, 0.2675], ["H", 0.0, 0.8333, 0.2675], ["H", 0.0, 0.3333, 0.2675], ["O", 0.4585, 0.1485, 0.8422], ["Zr", 0.7986, 0.7083, 0.8084], ["Zr", 0.8297, 0.439, 0.9255], ["Zr", 0.2943, 0.4523, 0.9284], ["Zr", 0.8314, 0.8585, 0.6884], ["Ti", 0.1135, 0.4429, 0.8141], ["O", 0.0124, 0.0164, 0.9585], ["Ti", 0.5794, 0.8134, 0.7588], ["O", 0.1717, 0.8324, 0.963], ["O", 0.9608, 0.9806, 0.8796], ["O", 0.9638, 0.6382, 0.908], ["Zr", 0.0097, 0.6686, 0.6886], ["Zr", 0.525, 0.8617, 0.9388], ["O", 0.7712, 0.741, 0.8941], ["N", 0.1691, 0.9158, 0.9001], ["O", 0.8426, 0.1715, 0.6602], ["O", 0.246, 0.772, 0.8536], ["N", 0.5328, 0.9223, 0.8565], ["N", 0.6747, 0.8458, 0.7221], ["O", 0.1724, 0.3559, 0.9639], ["Zr", 0.6471, 0.1393, 0.7436], ["N", 0.4865, 0.4867, 0.9599], ["O", 0.6016, 0.6784, 0.7865], ["O", 0.1577, 0.39, 0.7179], ["O", 0.2465, 0.0229, 0.733], ["N", 0.1339, 0.6913, 0.7314], ["O", 0.4847, 0.9884, 0.6615], ["O", 0.5492, 0.6825, 0.8496], ["O", 0.7514, 0.3739, 0.8778], ["O", 0.3374, 0.1644, 0.6604], ["Ti", 0.9461, 0.6086, 0.7567], ["N", 0.4695, 0.9576, 0.7231], ["O", 0.9599, 0.8075, 0.7173], ["Ti", 0.4863, 0.318, 0.9422], ["O", 0.8188, 0.6595, 0.9623], ["N", 0.8238, 0.6626, 0.6659], ["Ti", 0.878, 0.3194, 0.8576], ["O", 0.6047, 0.4726, 0.8358], ["N", 0.38, 0.3216, 0.908], ["O", 0.3357, 0.6782, 0.9615], ["O", 0.838, 0.1676, 0.9608], ["O", 0.4956, 0.1579, 0.9031], ["O", 0.7362, 0.2733, 0.8252], ["Zr", 0.3964, 0.0784, 0.6933], ["Zr", 0.5132, 0.8294, 0.6895], ["Zr", 0.6691, 0.6566, 0.9338], ["O", 0.8428, 0.1224, 0.8662], ["N", 0.0592, 0.5545, 0.7844], ["Zr", 0.2142, 0.5504, 0.749], ["O", 0.261, 0.4575, 0.7851], ["O", 0.1657, 0.8328, 0.6624], ["O", 0.7053, 0.955, 0.9125], ["O", 0.1135, 0.2318, 0.9119], ["O", 0.389, 0.6451, 0.718], ["O", 0.7609, 0.5035, 0.7837], ["Zr", 0.046, 0.9717, 0.7471], ["O", 0.099, 0.0727, 0.79], ["O", 0.5037, 0.4921, 0.6586], ["Zr", 0.1623, 0.714, 0.928], ["O", 0.8327, 0.5223, 0.7201], ["O", 0.6569, 0.8083, 0.9643], ["Zr", 0.9024, 0.1446, 0.919], ["N", 0.6649, 0.836, 0.6608], ["Zr", 0.5461, 0.336, 0.876], ["Zr", 0.5991, 0.0585, 0.8165], ["Zr", 0.3, 0.8713, 0.754], ["Ti", 0.6237, 0.3474, 0.8032], ["Zr", 0.0984, 0.714, 0.8209], ["O", 0.9864, 0.0031, 0.6602], ["O", 0.3743, 0.7427, 0.771], ["Zr", 0.7142, 0.8809, 0.8681], ["O", 0.5611, 0.2383, 0.7139], ["N", 0.9871, 0.2611, 0.8217], ["Zr", 0.3784, 0.9863, 0.8766], ["O", 0.6727, 0.3357, 0.9619], ["O", 0.1644, 0.3327, 0.661], ["O", 0.6561, 0.4702, 0.9149], ["O", 0.2178, 0.1551, 0.8434], ["O", 0.2599, 0.9134, 0.799], ["N", 0.6561, 0.9933, 0.7778], ["O", 0.0027, 0.5107, 0.6618], ["Zr", 0.9757, 0.2305, 0.6954], ["O", 0.432, 0.3384, 0.7957], ["O", 0.509, 0.0013, 0.9644], ["Zr", 0.6481, 0.454, 0.6921], ["Zr", 0.1821, 0.0914, 0.9261], ["O", 0.0007, 0.5198, 0.9597], ["Zr", 0.4452, 0.5247, 0.8139], ["Zr", 0.0087, 0.0925, 0.8359], ["O", 0.2814, 0.5151, 0.8412], ["Zr", 0.3444, 0.4761, 0.6889], ["O", 0.6565, 0.3324, 0.6592], ["O", 0.0199, 0.5028, 0.8447], ["O", 0.9159, 0.3276, 0.9052], ["O", 0.3719, 0.8375, 0.9086], ["O", 0.8155, 0.9005, 0.8256], ["O", 0.4911, 0.6654, 0.9115], ["Ti", 0.9703, 0.8029, 0.8835], ["O", 0.2115, 0.5617, 0.9047], ["O", 0.3523, 0.6574, 0.6609], ["N", 0.965, 0.772, 0.7782], ["N", 0.9471, 0.7411, 0.843], ["Zr", 0.3737, 0.6886, 0.8707], ["N", 0.3296, 0.1602, 0.9611], ["O", 0.4753, 0.4378, 0.7138], ["Zr", 0.3022, 0.1271, 0.8058], ["N", 0.5346, 0.1658, 0.7824], ["O", 0.9734, 0.0641, 0.7183], ["O", 0.8428, 0.242, 0.7251]]}, "definitions": "The barrier for holes is the channel's valence edge less the insulator's, and that for electrons is the insulator's conduction edge less the channel's. By our own rule, the glass's valence edge passes over one filled level for every 20 anions, which in oxides usually puts it 0.2 to 0.7 eV under the highest, and with nitrogen can put it further. Its conduction edge passes over up to as many empty levels that are spread over fewer than ten atoms.", "run_times": ["r²SCAN and HSE06 on the channel's crystal (8 atoms): 8 s on 16 vCPUs (Intel Xeon).", "melt, quench and vibrations of the glass with PET-MAD, 6 runs (99 atoms): 643 to 735 s each on 4 vCPUs (Intel Xeon).", "r²SCAN relaxation of the glass in the DFT code, 6 runs (99 atoms): 232 to 720 s each on 16 vCPUs (Intel Xeon).", "levels of the glass in the DFT code, once with HSE06 and twice with dielectric-dependent PBE0, 6 runs (99 atoms): 301 to 683 s each on 16 vCPUs (Intel Xeon).", "melt and quench of the insulator on the channel with PET-MAD, 10 runs (277 atoms): 645 to 2,069 s each on 16 vCPUs (AMD EPYC, Intel Xeon).", "r²SCAN relaxation of the stack in the DFT code, 10 runs (373 atoms): 207 to 551 s each on 16 vCPUs (Intel Xeon)."]}